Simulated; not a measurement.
{"formula": "TmIr", "space_group": "Pm-3m", "property": "relaxed structure and formation energy", "method": {"name": "r²SCAN", "program": "our DFT code", "known_error": "On compounds of trivalent lanthanides with 4f in the core in our tests, it missed measured volumes by 1.5% and five formation enthalpies by 0.1 eV per atom on average. Its competing phases and elements may have used one too. Put on one zero, their energies agreed within 0.13 meV per atom in nine of ten, but about one magnetic run in fifty ended in another state."}, "notes": ["A learned potential took the relaxation's first steps, and DFT finished it. No distortion of lower symmetry was looked for, except any that an order of spins or orbitals brings, so the crystal may be unstable against one.", "The values with spin–orbit coupling rest on a further run, with no atom moved and the spins started along c. All the others leave it out. In our tests on six compounds, our DFT code and VASP differed by 0.01 eV per atom on average in the coupling's effect on the formation energy.", "The hull is built from a list of measured and predicted phases of these elements, in the same method. Most of those were relaxed by a learned potential and then loosely by DFT, which in a few left the potential's cell as it was.", "The states at the Fermi level are averaged over about 0.1 eV.", "Our list of phases has no other structure of this formula, so none was compared.", "Tm is calculated as trivalent, with its 4f electrons held in the core, so their moment and levels are left out. Its PAW file is pslibrary's, regenerated with an added f projector that was set by agreement with VASP.", "Its values with spin–orbit coupling are our DFT code's without it, plus the changes that VASP finds in r²SCAN, since our DFT code can't add it with our PAW files that hold 4f electrons in the core."], "structure": {"cell": {"a": 3.353}, "sites": [["Tm", "1a", 0, 0, 0], ["Ir", "1b", 0.5, 0.5, 0.5]], "relaxed_in": "r²SCAN", "before_relaxation": {"source": "a measured one from the Crystallography Open Database", "space_group": "Pm-3m", "cell": {"a": 3.353}, "sites": [["Tm", "1a", 0, 0, 0], ["Ir", "1b", 0.5, 0.5, 0.5]]}}, "values": {"formation_energy_eV_per_atom": -1.037, "energy_above_hull_meV_per_atom": 0, "band_gap_eV": 0.0, "states_at_fermi_level_per_eV_per_atom": 0.34, "unenhanced_sommerfeld_coefficient_mJ_per_K2_per_mol_of_atoms": 0.79, "density_g_per_cm3": 15.91, "volume_Å3_per_atom": 18.84, "magnetic_order_without_4f_moments": "ferromagnetic", "kind_of_order_is_decided_in_this_method": false, "net_moment_without_4f_moments_μB_per_formula_unit": 0.05, "formation_energy_with_spin_orbit_eV_per_atom": -1.047, "band_gap_with_spin_orbit_eV": 0.0, "dimensions_of_bonding": 3, "is_polar": false, "nearest_neighbours_Å": {"Tm–Ir": 2.9}, "neighbours": {"Tm": "8 Ir at 2.90 Å and 6 Tm at 3.35 Å", "Ir": "8 Tm at 2.90 Å and 6 Ir at 3.35 Å"}, "lowest_mixture_of_other_formulas": [{"formula": "Tm6Ir5", "space_group": "Immm", "share_of_atoms": 0.786, "formation_energy_eV_per_atom": -1.007, "structure_is_from": "Alexandria"}, {"formula": "TmIr2", "space_group": "P6_3/mmc", "share_of_atoms": 0.214, "formation_energy_eV_per_atom": -0.936, "structure_is_from": "OQMD"}], "energy_above_that_mixture_meV_per_atom": -45}, "measured": ["Measured at an unlisted temperature: a = 3.353 Å (Acta Crystallographica 18, 837, 1965; COD 2310187). The relaxed volume is the same.", "Measured: volume 18.85 Å³/atom (diffraction)."], "notes_on_the_results": {"notes": ["The formation energy is relative to hcp Tm (with weak ferromagnetic 5d moments in r²SCAN; another order or stacking of that metal may lie slightly lower) and fcc Ir.", "The TmIr₂ in the mixture lies 14 meV per atom below a measured form, which is in space group Fd-3m (COD 1523513).", "The relaxed crystal is itself among the listed phases, one from the Materials Project, and the Materials Project or the COD lists a sample in its space group.", "Formation energies here have false steps from one lanthanide to the next. The energy above the hull mostly cancels these steps. These calculations overstate the lanthanides' contraction. In our r²SCAN tests against measured cells, insulators' volumes were typically 2% too large with Pr or Nd and 1 to 2% too small with Dy to Tm, against 0.5% too large with Y, La or Lu.", "The magnetic order is undecided, since no order with opposed spins was tried. DFT often gives a metal weak moments, outside its 4f shells, that the real one lacks, so this one's may not be real.", "Its states at the Fermi level have no value with spin–orbit coupling, since the ground state and the further runs with it and without it don't all have the same net moment, which may or may not be the coupling's doing."]}, "run_times": {"relaxation_and_ground_state": ["Our DFT code, r²SCAN single point, 4 runs (2 atoms): from 3 s (1,458 k-points, light settings) to 10 s (1,458 k-points, spin-polarised, light settings) on 4 vCPUs, summing to 23 s.", "Our DFT code, r²SCAN relaxation, 4 runs (2 atoms): from 8 s (2,916 k-points, spin-polarised, 4 steps) to 32 s (5,488 k-points, 8 steps) on 4 vCPUs, summing to 97 s.", "Our DFT code, r²SCAN single point with band energies (2 atoms, 5,488 k-points, bands at 204 k-points, spin-polarised): 9 s on 4 vCPUs (AMD EPYC 9R45)."]}}